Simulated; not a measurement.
{"material": "amorphous Y₀.₈Zr₀.₂O₁.₆ on GaN", "family": "amorphous insulators on GaN and silicon carbide", "design": {"channel": "GaN", "host": "Y", "guest": "Zr", "share": 0.2, "nitrogen": 0}, "what": "one periodic stack of amorphous Y₀.₈Zr₀.₂O₁.₆ and GaN(0001), with two interfaces", "formula": "Ga120Y32Zr8H18N120O73", "method": "Quenched from the melt with the learned potential PET-MAD, and partly relaxed in r²SCAN with the channel's inner planes held. The barriers use this stack's line-up, HSE06 edges for the channel, and dielectric-dependent PBE0 edges for the vibrating glass. The channel is two mirrored halves, whose backs are capped with hydrogen and face each other across a gap.", "check_against_measurements": {"summary": "Barriers for holes were compared with 18 photoemission values from three groups, mostly of simple oxides on GaN. A change of insulator within one group's values was 0.63 eV off, against 1.03 eV for predicting no change, but among the metal oxides alone it was hardly better than predicting no change. Barriers for electrons failed the same check (1.6 eV off, no better than no change), and oxynitrides, the interface's own dipole and the other properties are unchecked.", "properties": {"barrier for holes": {"bar": "missed, with an error in a change of 0.63 eV, where 0.5 was allowed and predicting no change gives 1.03", "least_change_taken_as_resolved": "0.65 eV"}}, "failed": {"barrier for electrons": "an error in a change of 1.63 eV, against a bar of 0.50 and 1.60 for predicting no change"}}, "known_limit": "Against 12 measured cases on GaN and SiC, ten of this method's conduction edges were within about 0.8 eV, as often high as low. MgO's was about 3 eV too low, and that of an oxide of Al and Ti 1.5 eV too high. So a change in the barrier for electrons between insulators was no better than predicting none.", "caveats": ["By our own rule, a cell is partly crystallised if its cations' strongest Bragg peak is over half a perfect crystal's. Glassy ones have 0.15 to 0.4 of it, and some lie between.", "The hybrid's gaps of these glasses can miss those of real films by about 2 eV either way. Silica's is 9.9 eV against a measured 8.9 (Afanas'ev and Stesmans, 2000), and MgO's barriers on GaN are 2.3 eV for holes and 0.1 for electrons, against a measured 1.2 and 2.8 (Supardan and colleagues, 2019)."], "quench_ps": 13.8, "partly_crystallised": false, "strongest_bragg_peak_of_the_cations": 0.299, "barriers_ev": {"electrons": 0.853, "holes": 1.6}, "r2scan_gap_at_one_k_point_ev": 2.09, "largest_force_left_ev_angstrom": 0.119, "structure_from_learned_potential": {"lattice_angstrom": [[9.567, 5.524, 0.0], [-9.567, 5.524, 0.0], [0.0, 0.0, 45.941]], "sites_fractional": [["Ga", 0.9995, 0.5045, 0.6114], ["Ga", 0.1622, 0.8309, 0.6107], ["Ga", 0.9965, 0.9965, 0.6094], ["Ga", 0.1661, 0.3386, 0.6138], ["Ga", 0.3363, 0.6681, 0.6101], ["Ga", 0.3288, 0.1664, 0.612], ["Ga", 0.4937, 0.4942, 0.6078], ["Ga", 0.6675, 0.8364, 0.6093], ["Ga", 0.5005, 0.0006, 0.6127], ["Ga", 0.6656, 0.3324, 0.6093], ["Ga", 0.8208, 0.6604, 0.612], ["Ga", 0.8359, 0.1712, 0.6097], ["N", 0.1679, 0.6677, 0.5969], ["N", 0.3327, 0.0005, 0.5984], ["N", 0.1644, 0.169, 0.5979], ["N", 0.3287, 0.4981, 0.596], ["N", 0.5002, 0.8372, 0.5966], ["N", 0.4968, 0.3279, 0.596], ["N", 0.6599, 0.6657, 0.5961], ["N", 0.8336, 0.0032, 0.5961], ["N", 0.6649, 0.1652, 0.5969], ["N", 0.831, 0.5002, 0.5968], ["N", 0.9931, 0.827, 0.5967], ["N", 0.0012, 0.3379, 0.5972], ["Ga", 0.1668, 0.6666, 0.5545], ["Ga", 0.3337, 0.0003, 0.5551], ["Ga", 0.1669, 0.168, 0.555], ["Ga", 0.3318, 0.4992, 0.5541], ["Ga", 0.4998, 0.8341, 0.5543], ["Ga", 0.4994, 0.3319, 0.5538], ["Ga", 0.6664, 0.6667, 0.5539], ["Ga", 0.8336, 0.0006, 0.5538], ["Ga", 0.666, 0.1659, 0.5543], ["Ga", 0.8336, 0.5005, 0.5544], ["Ga", 0.9989, 0.8319, 0.5544], ["Ga", 0.0011, 0.3344, 0.5547], ["N", 0.0, 0.5, 0.5403], ["N", 0.1667, 0.8333, 0.5403], ["N", 0.0, 0.0, 0.5403], ["N", 0.1667, 0.3333, 0.5403], ["N", 0.3333, 0.6667, 0.5403], ["N", 0.3333, 0.1667, 0.5403], ["N", 0.5, 0.5, 0.5403], ["N", 0.6667, 0.8333, 0.5403], ["N", 0.5, 0.0, 0.5403], ["N", 0.6667, 0.3333, 0.5403], ["N", 0.8333, 0.6667, 0.5403], ["N", 0.8333, 0.1667, 0.5403], ["Ga", 0.0, 0.5, 0.4977], ["Ga", 0.1667, 0.8333, 0.4977], ["Ga", 0.0, 0.0, 0.4977], ["Ga", 0.1667, 0.3333, 0.4977], ["Ga", 0.3333, 0.6667, 0.4977], ["Ga", 0.3333, 0.1667, 0.4977], ["Ga", 0.5, 0.5, 0.4977], ["Ga", 0.6667, 0.8333, 0.4977], ["Ga", 0.5, 0.0, 0.4977], ["Ga", 0.6667, 0.3333, 0.4977], ["Ga", 0.8333, 0.6667, 0.4977], ["Ga", 0.8333, 0.1667, 0.4977], ["N", 0.1667, 0.6667, 0.4837], ["N", 0.3333, 1.0, 0.4837], ["N", 0.1667, 0.1667, 0.4837], ["N", 0.3333, 0.5, 0.4837], ["N", 0.5, 0.8333, 0.4837], ["N", 0.5, 0.3333, 0.4837], ["N", 0.6667, 0.6667, 0.4837], ["N", 0.8333, 1.0, 0.4837], ["N", 0.6667, 0.1667, 0.4837], ["N", 0.8333, 0.5, 0.4837], ["N", 0.0, 0.8333, 0.4837], ["N", 1.0, 0.3333, 0.4837], ["Ga", 0.1667, 0.6667, 0.4411], ["Ga", 0.3333, 1.0, 0.4411], ["Ga", 0.1667, 0.1667, 0.4411], ["Ga", 0.3333, 0.5, 0.4411], ["Ga", 0.5, 0.8333, 0.4411], ["Ga", 0.5, 0.3333, 0.4411], ["Ga", 0.6667, 0.6667, 0.4411], ["Ga", 0.8333, 1.0, 0.4411], ["Ga", 0.6667, 0.1667, 0.4411], ["Ga", 0.8333, 0.5, 0.4411], ["Ga", 0.0, 0.8333, 0.4411], ["Ga", 1.0, 0.3333, 0.4411], ["N", 0.0, 0.5, 0.4272], ["N", 0.1667, 0.8333, 0.4272], ["N", 0.0, 0.0, 0.4272], ["N", 0.1667, 0.3333, 0.4272], ["N", 0.3333, 0.6667, 0.4272], ["N", 0.3333, 0.1667, 0.4272], ["N", 0.5, 0.5, 0.4272], ["N", 0.6667, 0.8333, 0.4272], ["N", 0.5, 0.0, 0.4272], ["N", 0.6667, 0.3333, 0.4272], ["N", 0.8333, 0.6667, 0.4272], ["N", 0.8333, 0.1667, 0.4272], ["Ga", 0.0, 0.5, 0.3846], ["Ga", 0.1667, 0.8333, 0.3846], ["Ga", 0.0, 0.0, 0.3846], ["Ga", 0.1667, 0.3333, 0.3846], ["Ga", 0.3333, 0.6667, 0.3846], ["Ga", 0.3333, 0.1667, 0.3846], ["Ga", 0.5, 0.5, 0.3846], ["Ga", 0.6667, 0.8333, 0.3846], ["Ga", 0.5, 0.0, 0.3846], ["Ga", 0.6667, 0.3333, 0.3846], ["Ga", 0.8333, 0.6667, 0.3846], ["Ga", 0.8333, 0.1667, 0.3846], ["N", 0.1667, 0.6667, 0.3707], ["N", 0.3333, 1.0, 0.3707], ["N", 0.1667, 0.1667, 0.3707], ["N", 0.3333, 0.5, 0.3707], ["N", 0.5, 0.8333, 0.3707], ["N", 0.5, 0.3333, 0.3707], ["N", 0.6667, 0.6667, 0.3707], ["N", 0.8333, 1.0, 0.3707], ["N", 0.6667, 0.1667, 0.3707], ["N", 0.8333, 0.5, 0.3707], ["N", 0.0, 0.8333, 0.3707], ["N", 1.0, 0.3333, 0.3707], ["H", 0.3333, 1.0, 0.3485], ["H", 0.1667, 0.1667, 0.3485], ["H", 0.3333, 0.5, 0.3485], ["H", 0.5, 0.8333, 0.3485], ["H", 0.6667, 0.6667, 0.3485], ["H", 0.6667, 0.1667, 0.3485], ["H", 0.8333, 0.5, 0.3485], ["H", 0.0, 0.8333, 0.3485], ["H", 1.0, 0.3333, 0.3485], ["Ga", 0.9999, 0.5018, 0.999], ["Ga", 0.1791, 0.8364, 0.0001], ["Ga", 0.9993, 0.999, 0.0002], ["Ga", 0.1667, 0.3371, 0.9995], ["Ga", 0.3336, 0.6682, 0.9981], ["Ga", 0.3336, 0.1699, 0.0011], ["Ga", 0.5022, 0.5035, 0.9982], ["Ga", 0.6612, 0.8409, 0.9951], ["Ga", 0.5096, 0.0168, 0.0009], ["Ga", 0.6666, 0.3378, 0.0023], ["Ga", 0.8349, 0.6704, 0.0072], ["Ga", 0.8372, 0.1677, 0.003], ["N", 0.1679, 0.6657, 0.0137], ["N", 0.338, 0.0063, 0.0152], ["N", 0.1643, 0.1689, 0.0139], ["N", 0.3366, 0.5038, 0.0128], ["N", 0.4971, 0.8385, 0.0127], ["N", 0.4995, 0.3391, 0.0147], ["N", 0.6675, 0.674, 0.0121], ["N", 0.8298, 0.9939, 0.0139], ["N", 0.6745, 0.176, 0.0162], ["N", 0.8367, 0.5048, 0.0149], ["N", 0.0071, 0.8347, 0.0137], ["N", 0.0027, 0.3387, 0.0148], ["Ga", 0.1672, 0.6662, 0.056], ["Ga", 0.3345, 0.001, 0.0569], ["Ga", 0.1665, 0.1676, 0.0563], ["Ga", 0.3336, 0.5006, 0.0557], ["Ga", 0.4995, 0.8338, 0.0555], ["Ga", 0.4995, 0.3342, 0.0567], ["Ga", 0.6644, 0.6679, 0.0562], ["Ga", 0.832, 0.9979, 0.0562], ["Ga", 0.6673, 0.1672, 0.0576], ["Ga", 0.8344, 0.4991, 0.0575], ["Ga", 0.003, 0.8353, 0.0571], ["Ga", 0.0009, 0.3344, 0.0567], ["N", 0.0, 0.5, 0.0705], ["N", 0.1667, 0.8333, 0.0705], ["N", 0.0, 0.0, 0.0705], ["N", 0.1667, 0.3333, 0.0705], ["N", 0.3333, 0.6667, 0.0705], ["N", 0.3333, 0.1667, 0.0705], ["N", 0.5, 0.5, 0.0705], ["N", 0.6667, 0.8333, 0.0705], ["N", 0.5, 0.0, 0.0705], ["N", 0.6667, 0.3333, 0.0705], ["N", 0.8333, 0.6667, 0.0705], ["N", 0.8333, 0.1667, 0.0705], ["Ga", 0.0, 0.5, 0.1131], ["Ga", 0.1667, 0.8333, 0.1131], ["Ga", 0.0, 0.0, 0.1131], ["Ga", 0.1667, 0.3333, 0.1131], ["Ga", 0.3333, 0.6667, 0.1131], ["Ga", 0.3333, 0.1667, 0.1131], ["Ga", 0.5, 0.5, 0.1131], ["Ga", 0.6667, 0.8333, 0.1131], ["Ga", 0.5, 0.0, 0.1131], ["Ga", 0.6667, 0.3333, 0.1131], ["Ga", 0.8333, 0.6667, 0.1131], ["Ga", 0.8333, 0.1667, 0.1131], ["N", 0.1667, 0.6667, 0.127], ["N", 0.3333, 1.0, 0.127], ["N", 0.1667, 0.1667, 0.127], ["N", 0.3333, 0.5, 0.127], ["N", 0.5, 0.8333, 0.127], ["N", 0.5, 0.3333, 0.127], ["N", 0.6667, 0.6667, 0.127], ["N", 0.8333, 1.0, 0.127], ["N", 0.6667, 0.1667, 0.127], ["N", 0.8333, 0.5, 0.127], ["N", 0.0, 0.8333, 0.127], ["N", 1.0, 0.3333, 0.127], ["Ga", 0.1667, 0.6667, 0.1696], ["Ga", 0.3333, 1.0, 0.1696], ["Ga", 0.1667, 0.1667, 0.1696], ["Ga", 0.3333, 0.5, 0.1696], ["Ga", 0.5, 0.8333, 0.1696], ["Ga", 0.5, 0.3333, 0.1696], ["Ga", 0.6667, 0.6667, 0.1696], ["Ga", 0.8333, 1.0, 0.1696], ["Ga", 0.6667, 0.1667, 0.1696], ["Ga", 0.8333, 0.5, 0.1696], ["Ga", 0.0, 0.8333, 0.1696], ["Ga", 1.0, 0.3333, 0.1696], ["N", 0.0, 0.5, 0.1835], ["N", 0.1667, 0.8333, 0.1835], ["N", 0.0, 0.0, 0.1835], ["N", 0.1667, 0.3333, 0.1835], ["N", 0.3333, 0.6667, 0.1835], ["N", 0.3333, 0.1667, 0.1835], ["N", 0.5, 0.5, 0.1835], ["N", 0.6667, 0.8333, 0.1835], ["N", 0.5, 0.0, 0.1835], ["N", 0.6667, 0.3333, 0.1835], ["N", 0.8333, 0.6667, 0.1835], ["N", 0.8333, 0.1667, 0.1835], ["Ga", 0.0, 0.5, 0.2261], ["Ga", 0.1667, 0.8333, 0.2261], ["Ga", 0.0, 0.0, 0.2261], ["Ga", 0.1667, 0.3333, 0.2261], ["Ga", 0.3333, 0.6667, 0.2261], ["Ga", 0.3333, 0.1667, 0.2261], ["Ga", 0.5, 0.5, 0.2261], ["Ga", 0.6667, 0.8333, 0.2261], ["Ga", 0.5, 0.0, 0.2261], ["Ga", 0.6667, 0.3333, 0.2261], ["Ga", 0.8333, 0.6667, 0.2261], ["Ga", 0.8333, 0.1667, 0.2261], ["N", 0.1667, 0.6667, 0.2401], ["N", 0.3333, 1.0, 0.2401], ["N", 0.1667, 0.1667, 0.2401], ["N", 0.3333, 0.5, 0.2401], ["N", 0.5, 0.8333, 0.2401], ["N", 0.5, 0.3333, 0.2401], ["N", 0.6667, 0.6667, 0.2401], ["N", 0.8333, 1.0, 0.2401], ["N", 0.6667, 0.1667, 0.2401], ["N", 0.8333, 0.5, 0.2401], ["N", 0.0, 0.8333, 0.2401], ["N", 1.0, 0.3333, 0.2401], ["H", 0.3333, 1.0, 0.2623], ["H", 0.1667, 0.1667, 0.2623], ["H", 0.3333, 0.5, 0.2623], ["H", 0.5, 0.8333, 0.2623], ["H", 0.6667, 0.6667, 0.2623], ["H", 0.6667, 0.1667, 0.2623], ["H", 0.8333, 0.5, 0.2623], ["H", 0.0, 0.8333, 0.2623], ["H", 1.0, 0.3333, 0.2623], ["O", 0.5083, 0.9836, 0.7509], ["Y", 0.5835, 0.8879, 0.8625], ["Zr", 0.2519, 0.2436, 0.874], ["O", 0.6065, 0.7017, 0.7529], ["Y", 0.8995, 0.5325, 0.8899], ["O", 0.3706, 0.0247, 0.9072], ["O", 0.5133, 0.5113, 0.9576], ["Y", 0.2441, 0.8587, 0.8754], ["O", 0.477, 0.4627, 0.6475], ["O", 0.4422, 0.1778, 0.7042], ["O", 0.2996, 0.4824, 0.9043], ["O", 0.1491, 0.2158, 0.7284], ["Y", 0.7018, 0.5466, 0.738], ["Zr", 0.6919, 0.0144, 0.6736], ["Y", 0.2469, 0.554, 0.8651], ["O", 0.3566, 0.3548, 0.8329], ["O", 0.5447, 0.4913, 0.7033], ["Y", 0.4923, 0.6627, 0.797], ["O", 0.1081, 0.1168, 0.7949], ["O", 0.9936, 0.9822, 0.6492], ["O", 0.0187, 0.3972, 0.708], ["O", 0.684, 0.1098, 0.8925], ["Y", 0.4836, 0.3002, 0.8024], ["Y", 0.5055, 0.6571, 0.9264], ["O", 0.5211, 0.3613, 0.7571], ["O", 0.3241, 0.4714, 0.7758], ["O", 0.3494, 0.569, 0.7091], ["Y", 0.8561, 0.6812, 0.8147], ["O", 0.6605, 0.3276, 0.6503], ["O", 0.6239, 0.3334, 0.8376], ["O", 0.0503, 0.8384, 0.7811], ["Y", 0.8871, 0.8491, 0.8797], ["O", 0.5894, 0.8429, 0.7039], ["O", 0.1555, 0.5249, 0.8204], ["O", 0.6317, 0.5776, 0.8097], ["Y", 0.9665, 0.8014, 0.6732], ["O", 0.2267, 0.0619, 0.8567], ["O", 0.1521, 0.3474, 0.9595], ["O", 0.9015, 0.0467, 0.8921], ["O", 0.5151, 0.003, 0.6545], ["Y", 0.8596, 0.0313, 0.8039], ["O", 0.6246, 0.195, 0.7875], ["O", 0.811, 0.628, 0.8607], ["O", 0.1084, 0.2979, 0.8578], ["O", 0.6203, 0.8991, 0.8067], ["O", 0.8962, 0.5333, 0.7914], ["Y", 0.9986, 0.1489, 0.9361], ["Y", 0.4201, 0.887, 0.9384], ["O", 0.7372, 0.4068, 0.7143], ["Y", 0.8408, 0.3569, 0.6791], ["O", 0.3213, 0.6549, 0.9562], ["Y", 0.7434, 0.2376, 0.9385], ["Y", 0.1133, 0.1533, 0.6769], ["O", 0.9207, 0.8995, 0.8314], ["O", 0.999, 0.5036, 0.9589], ["O", 0.8788, 0.9939, 0.7579], ["Zr", 0.4902, 0.982, 0.7952], ["Y", 0.1786, 0.9861, 0.9355], ["O", 0.1608, 0.3439, 0.6541], ["Y", 0.5725, 0.5302, 0.8576], ["Y", 0.3565, 0.4063, 0.7342], ["O", 0.3349, 0.1703, 0.9616], ["Y", 0.5234, 0.648, 0.6722], ["O", 0.0006, 0.5158, 0.6516], ["Y", 0.5491, 0.1885, 0.8745], ["Y", 0.0798, 0.994, 0.7457], ["O", 0.0485, 0.8221, 0.8999], ["Y", 0.404, 0.767, 0.7336], ["Zr", 0.8938, 0.2138, 0.8744], ["O", 0.5527, 0.0662, 0.962], ["O", 0.3593, 0.6615, 0.6495], ["Zr", 0.7525, 0.8626, 0.7279], ["O", 0.7934, 0.1267, 0.8368], ["O", 0.881, 0.0309, 0.7002], ["O", 0.3412, 0.0578, 0.797], ["O", 0.1315, 0.6147, 0.8958], ["O", 0.6099, 0.8271, 0.9565], ["O", 0.8288, 0.1785, 0.6503], ["Y", 0.4981, 0.3311, 0.9364], ["O", 0.455, 0.3398, 0.8875], ["O", 0.4607, 0.6581, 0.8448], ["Zr", 0.5141, 0.3345, 0.6732], ["O", 0.8477, 0.1562, 0.964], ["O", 0.9003, 0.3933, 0.8582], ["O", 0.2599, 0.7726, 0.7052], ["O", 0.1177, 0.7845, 0.8333], ["Zr", 0.1503, 0.981, 0.8158], ["Y", 0.1832, 0.5591, 0.6791], ["O", 0.7869, 0.6504, 0.6514], ["O", 0.1541, 0.8296, 0.6507], ["O", 0.181, 0.164, 0.9121], ["O", 0.3274, 0.1707, 0.6536], ["O", 0.9634, 0.3237, 0.9136], ["O", 0.4177, 0.7919, 0.8947], ["O", 0.6942, 0.3629, 0.906], ["O", 0.6559, 0.7274, 0.8887], ["O", 0.4553, 0.9741, 0.8446], ["O", 0.6714, 0.357, 0.9633], ["Y", 0.3179, 0.9678, 0.6803], ["O", 0.733, 0.1561, 0.7093], ["Y", 0.1289, 0.6705, 0.7953], ["Y", 0.1644, 0.3407, 0.8063], ["Y", 0.9434, 0.2177, 0.7342], ["O", 0.3502, 0.7659, 0.7827], ["O", 0.1352, 0.9749, 0.7022], ["O", 0.9459, 0.2552, 0.7845], ["Zr", 0.1465, 0.4979, 0.9342], ["Y", 0.8177, 0.3293, 0.8133], ["O", 0.8567, 0.763, 0.7201], ["Y", 0.5922, 0.2019, 0.737], ["O", 0.6725, 0.8503, 0.6496], ["O", 0.2294, 0.8531, 0.9615], ["O", 0.0056, 0.9833, 0.9605]]}, "structure_after_r2scan": {"lattice_angstrom": [[9.567, 5.524, 0.0], [-9.567, 5.524, 0.0], [0.0, 0.0, 45.941]], "sites_fractional": [["Ga", 0.9998, 0.5031, 0.611], ["Ga", 0.1635, 0.8314, 0.6108], ["Ga", 0.9981, 0.997, 0.6096], ["Ga", 0.1664, 0.3377, 0.6136], ["Ga", 0.336, 0.6669, 0.6103], ["Ga", 0.3313, 0.1673, 0.6122], ["Ga", 0.4958, 0.4942, 0.6084], ["Ga", 0.6679, 0.8344, 0.6098], ["Ga", 0.502, 0.9999, 0.6131], ["Ga", 0.6655, 0.3309, 0.6087], ["Ga", 0.8239, 0.6597, 0.6118], ["Ga", 0.8356, 0.1692, 0.6097], ["N", 0.1685, 0.6676, 0.597], ["N", 0.3347, 0.0007, 0.5986], ["N", 0.166, 0.1689, 0.5979], ["N", 0.3305, 0.4978, 0.5963], ["N", 0.501, 0.8359, 0.597], ["N", 0.4976, 0.3285, 0.5959], ["N", 0.662, 0.6652, 0.5964], ["N", 0.8336, 0.0013, 0.5964], ["N", 0.6654, 0.1635, 0.5967], ["N", 0.8318, 0.4987, 0.5965], ["N", 0.9949, 0.8279, 0.5967], ["N", 0.0012, 0.3362, 0.5972], ["Ga", 0.1669, 0.6668, 0.5545], ["Ga", 0.3341, 0.0005, 0.5553], ["Ga", 0.1672, 0.168, 0.5551], ["Ga", 0.3321, 0.4992, 0.5543], ["Ga", 0.5, 0.8341, 0.5545], ["Ga", 0.4992, 0.3321, 0.5538], ["Ga", 0.6666, 0.6668, 0.5541], ["Ga", 0.8335, 0.0003, 0.554], ["Ga", 0.666, 0.1655, 0.5543], ["Ga", 0.8337, 0.5005, 0.5543], ["Ga", 0.9991, 0.8321, 0.5545], ["Ga", 0.001, 0.3341, 0.5547], ["N", 0.0, 0.5, 0.5403], ["N", 0.1667, 0.8333, 0.5403], ["N", 0.0, 0.0, 0.5403], ["N", 0.1667, 0.3333, 0.5403], ["N", 0.3333, 0.6667, 0.5403], ["N", 0.3333, 0.1667, 0.5403], ["N", 0.5, 0.5, 0.5403], ["N", 0.6667, 0.8333, 0.5403], ["N", 0.5, 0.0, 0.5403], ["N", 0.6667, 0.3333, 0.5403], ["N", 0.8333, 0.6667, 0.5403], ["N", 0.8333, 0.1667, 0.5403], ["Ga", 0.0, 0.5, 0.4977], ["Ga", 0.1667, 0.8333, 0.4977], ["Ga", 0.0, 0.0, 0.4977], ["Ga", 0.1667, 0.3333, 0.4977], ["Ga", 0.3333, 0.6667, 0.4977], ["Ga", 0.3333, 0.1667, 0.4977], ["Ga", 0.5, 0.5, 0.4977], ["Ga", 0.6667, 0.8333, 0.4977], ["Ga", 0.5, 0.0, 0.4977], ["Ga", 0.6667, 0.3333, 0.4977], ["Ga", 0.8333, 0.6667, 0.4977], ["Ga", 0.8333, 0.1667, 0.4977], ["N", 0.1667, 0.6667, 0.4837], ["N", 0.3333, 1.0, 0.4837], ["N", 0.1667, 0.1667, 0.4837], ["N", 0.3333, 0.5, 0.4837], ["N", 0.5, 0.8333, 0.4837], ["N", 0.5, 0.3333, 0.4837], ["N", 0.6667, 0.6667, 0.4837], ["N", 0.8333, 1.0, 0.4837], ["N", 0.6667, 0.1667, 0.4837], ["N", 0.8333, 0.5, 0.4837], ["N", 0.0, 0.8333, 0.4837], ["N", 1.0, 0.3333, 0.4837], ["Ga", 0.1667, 0.6667, 0.4411], ["Ga", 0.3333, 1.0, 0.4411], ["Ga", 0.1667, 0.1667, 0.4411], ["Ga", 0.3333, 0.5, 0.4411], ["Ga", 0.5, 0.8333, 0.4411], ["Ga", 0.5, 0.3333, 0.4411], ["Ga", 0.6667, 0.6667, 0.4411], ["Ga", 0.8333, 1.0, 0.4411], ["Ga", 0.6667, 0.1667, 0.4411], ["Ga", 0.8333, 0.5, 0.4411], ["Ga", 0.0, 0.8333, 0.4411], ["Ga", 1.0, 0.3333, 0.4411], ["N", 0.0, 0.5, 0.4272], ["N", 0.1667, 0.8333, 0.4272], ["N", 0.0, 0.0, 0.4272], ["N", 0.1667, 0.3333, 0.4272], ["N", 0.3333, 0.6667, 0.4272], ["N", 0.3333, 0.1667, 0.4272], ["N", 0.5, 0.5, 0.4272], ["N", 0.6667, 0.8333, 0.4272], ["N", 0.5, 0.0, 0.4272], ["N", 0.6667, 0.3333, 0.4272], ["N", 0.8333, 0.6667, 0.4272], ["N", 0.8333, 0.1667, 0.4272], ["Ga", 0.0, 0.5, 0.3846], ["Ga", 0.1667, 0.8333, 0.3846], ["Ga", 0.0, 0.0, 0.3846], ["Ga", 0.1667, 0.3333, 0.3846], ["Ga", 0.3333, 0.6667, 0.3846], ["Ga", 0.3333, 0.1667, 0.3846], ["Ga", 0.5, 0.5, 0.3846], ["Ga", 0.6667, 0.8333, 0.3846], ["Ga", 0.5, 0.0, 0.3846], ["Ga", 0.6667, 0.3333, 0.3846], ["Ga", 0.8333, 0.6667, 0.3846], ["Ga", 0.8333, 0.1667, 0.3846], ["N", 0.1667, 0.6667, 0.3707], ["N", 0.3333, 1.0, 0.3707], ["N", 0.1667, 0.1667, 0.3707], ["N", 0.3333, 0.5, 0.3707], ["N", 0.5, 0.8333, 0.3707], ["N", 0.5, 0.3333, 0.3707], ["N", 0.6667, 0.6667, 0.3707], ["N", 0.8333, 1.0, 0.3707], ["N", 0.6667, 0.1667, 0.3707], ["N", 0.8333, 0.5, 0.3707], ["N", 0.0, 0.8333, 0.3707], ["N", 1.0, 0.3333, 0.3707], ["H", 0.3333, 1.0, 0.3485], ["H", 0.1667, 0.1667, 0.3485], ["H", 0.3333, 0.5, 0.3485], ["H", 0.5, 0.8333, 0.3485], ["H", 0.6667, 0.6667, 0.3485], ["H", 0.6667, 0.1667, 0.3485], ["H", 0.8333, 0.5, 0.3485], ["H", 0.0, 0.8333, 0.3485], ["H", 1.0, 0.3333, 0.3485], ["Ga", 0.0013, 0.4997, 0.9982], ["Ga", 0.1776, 0.8335, 0.9998], ["Ga", 0.9999, 0.9965, 0.0002], ["Ga", 0.164, 0.3309, 0.9983], ["Ga", 0.3319, 0.6627, 0.9977], ["Ga", 0.3334, 0.1676, 0.9992], ["Ga", 0.5012, 0.5009, 0.9992], ["Ga", 0.6642, 0.8393, 0.9967], ["Ga", 0.5083, 0.0129, 0.9999], ["Ga", 0.6675, 0.335, 0.002], ["Ga", 0.8351, 0.6683, 0.0071], ["Ga", 0.8355, 0.1663, 0.0025], ["N", 0.1682, 0.6635, 0.0134], ["N", 0.3376, 0.0047, 0.0143], ["N", 0.1656, 0.1664, 0.0134], ["N", 0.3333, 0.4986, 0.0126], ["N", 0.4962, 0.8348, 0.0123], ["N", 0.4994, 0.3353, 0.0142], ["N", 0.6677, 0.6714, 0.0129], ["N", 0.8324, 0.995, 0.0141], ["N", 0.6721, 0.172, 0.0159], ["N", 0.8376, 0.5025, 0.0144], ["N", 0.0069, 0.8326, 0.0138], ["N", 0.0025, 0.3361, 0.0143], ["Ga", 0.1672, 0.6659, 0.0559], ["Ga", 0.3346, 0.0013, 0.0563], ["Ga", 0.1671, 0.1676, 0.0559], ["Ga", 0.3325, 0.4997, 0.0556], ["Ga", 0.4988, 0.8334, 0.0553], ["Ga", 0.499, 0.3332, 0.0564], ["Ga", 0.6647, 0.6677, 0.0566], ["Ga", 0.8326, 0.9985, 0.0563], ["Ga", 0.6669, 0.1666, 0.0574], ["Ga", 0.8346, 0.4987, 0.0572], ["Ga", 0.0031, 0.8352, 0.0571], ["Ga", 0.001, 0.3342, 0.0563], ["N", 0.0, 0.5, 0.0705], ["N", 0.1667, 0.8333, 0.0705], ["N", 0.0, 0.0, 0.0705], ["N", 0.1667, 0.3333, 0.0705], ["N", 0.3333, 0.6667, 0.0705], ["N", 0.3333, 0.1667, 0.0705], ["N", 0.5, 0.5, 0.0705], ["N", 0.6667, 0.8333, 0.0705], ["N", 0.5, 0.0, 0.0705], ["N", 0.6667, 0.3333, 0.0705], ["N", 0.8333, 0.6667, 0.0705], ["N", 0.8333, 0.1667, 0.0705], ["Ga", 0.0, 0.5, 0.1131], ["Ga", 0.1667, 0.8333, 0.1131], ["Ga", 0.0, 0.0, 0.1131], ["Ga", 0.1667, 0.3333, 0.1131], ["Ga", 0.3333, 0.6667, 0.1131], ["Ga", 0.3333, 0.1667, 0.1131], ["Ga", 0.5, 0.5, 0.1131], ["Ga", 0.6667, 0.8333, 0.1131], ["Ga", 0.5, 0.0, 0.1131], ["Ga", 0.6667, 0.3333, 0.1131], ["Ga", 0.8333, 0.6667, 0.1131], ["Ga", 0.8333, 0.1667, 0.1131], ["N", 0.1667, 0.6667, 0.127], ["N", 0.3333, 1.0, 0.127], ["N", 0.1667, 0.1667, 0.127], ["N", 0.3333, 0.5, 0.127], ["N", 0.5, 0.8333, 0.127], ["N", 0.5, 0.3333, 0.127], ["N", 0.6667, 0.6667, 0.127], ["N", 0.8333, 1.0, 0.127], ["N", 0.6667, 0.1667, 0.127], ["N", 0.8333, 0.5, 0.127], ["N", 0.0, 0.8333, 0.127], ["N", 1.0, 0.3333, 0.127], ["Ga", 0.1667, 0.6667, 0.1696], ["Ga", 0.3333, 1.0, 0.1696], ["Ga", 0.1667, 0.1667, 0.1696], ["Ga", 0.3333, 0.5, 0.1696], ["Ga", 0.5, 0.8333, 0.1696], ["Ga", 0.5, 0.3333, 0.1696], ["Ga", 0.6667, 0.6667, 0.1696], ["Ga", 0.8333, 1.0, 0.1696], ["Ga", 0.6667, 0.1667, 0.1696], ["Ga", 0.8333, 0.5, 0.1696], ["Ga", 0.0, 0.8333, 0.1696], ["Ga", 1.0, 0.3333, 0.1696], ["N", 0.0, 0.5, 0.1835], ["N", 0.1667, 0.8333, 0.1835], ["N", 0.0, 0.0, 0.1835], ["N", 0.1667, 0.3333, 0.1835], ["N", 0.3333, 0.6667, 0.1835], ["N", 0.3333, 0.1667, 0.1835], ["N", 0.5, 0.5, 0.1835], ["N", 0.6667, 0.8333, 0.1835], ["N", 0.5, 0.0, 0.1835], ["N", 0.6667, 0.3333, 0.1835], ["N", 0.8333, 0.6667, 0.1835], ["N", 0.8333, 0.1667, 0.1835], ["Ga", 0.0, 0.5, 0.2261], ["Ga", 0.1667, 0.8333, 0.2261], ["Ga", 0.0, 0.0, 0.2261], ["Ga", 0.1667, 0.3333, 0.2261], ["Ga", 0.3333, 0.6667, 0.2261], ["Ga", 0.3333, 0.1667, 0.2261], ["Ga", 0.5, 0.5, 0.2261], ["Ga", 0.6667, 0.8333, 0.2261], ["Ga", 0.5, 0.0, 0.2261], ["Ga", 0.6667, 0.3333, 0.2261], ["Ga", 0.8333, 0.6667, 0.2261], ["Ga", 0.8333, 0.1667, 0.2261], ["N", 0.1667, 0.6667, 0.2401], ["N", 0.3333, 1.0, 0.2401], ["N", 0.1667, 0.1667, 0.2401], ["N", 0.3333, 0.5, 0.2401], ["N", 0.5, 0.8333, 0.2401], ["N", 0.5, 0.3333, 0.2401], ["N", 0.6667, 0.6667, 0.2401], ["N", 0.8333, 1.0, 0.2401], ["N", 0.6667, 0.1667, 0.2401], ["N", 0.8333, 0.5, 0.2401], ["N", 0.0, 0.8333, 0.2401], ["N", 1.0, 0.3333, 0.2401], ["H", 0.3333, 1.0, 0.2623], ["H", 0.1667, 0.1667, 0.2623], ["H", 0.3333, 0.5, 0.2623], ["H", 0.5, 0.8333, 0.2623], ["H", 0.6667, 0.6667, 0.2623], ["H", 0.6667, 0.1667, 0.2623], ["H", 0.8333, 0.5, 0.2623], ["H", 0.0, 0.8333, 0.2623], ["H", 1.0, 0.3333, 0.2623], ["O", 0.47, 0.9812, 0.7492], ["Y", 0.6048, 0.9112, 0.8633], ["Zr", 0.2437, 0.2474, 0.8756], ["O", 0.6155, 0.6935, 0.7542], ["Y", 0.9078, 0.5346, 0.8893], ["O", 0.357, 0.9979, 0.9065], ["O", 0.5133, 0.5093, 0.9591], ["Y", 0.234, 0.8393, 0.8745], ["O", 0.4871, 0.4694, 0.6482], ["O", 0.4325, 0.1842, 0.7048], ["O", 0.2772, 0.4367, 0.9009], ["O", 0.1487, 0.2214, 0.7278], ["Y", 0.7025, 0.5462, 0.7363], ["Zr", 0.6931, 0.0099, 0.6745], ["Y", 0.3035, 0.5791, 0.8665], ["O", 0.3532, 0.3857, 0.8395], ["O", 0.5412, 0.498, 0.7042], ["Y", 0.5036, 0.6666, 0.7986], ["O", 0.1298, 0.1298, 0.7943], ["O", 0.9957, 0.9872, 0.6494], ["O", 0.0087, 0.3992, 0.7091], ["O", 0.6677, 0.1137, 0.8915], ["Y", 0.4651, 0.3227, 0.802], ["Y", 0.5316, 0.6678, 0.9287], ["O", 0.5315, 0.3601, 0.7572], ["O", 0.3481, 0.4477, 0.7804], ["O", 0.3405, 0.5654, 0.7112], ["Y", 0.8632, 0.6901, 0.8122], ["O", 0.6577, 0.3202, 0.6491], ["O", 0.6045, 0.3216, 0.8359], ["O", 0.0643, 0.846, 0.7807], ["Y", 0.8895, 0.8426, 0.8797], ["O", 0.5896, 0.8418, 0.706], ["O", 0.1998, 0.5498, 0.8241], ["O", 0.6338, 0.5663, 0.8099], ["Y", 0.9678, 0.8065, 0.6736], ["O", 0.2552, 0.0803, 0.8553], ["O", 0.1418, 0.3247, 0.9579], ["O", 0.8382, 0.0093, 0.8895], ["O", 0.5166, 0.0006, 0.655], ["Y", 0.8685, 0.0427, 0.8052], ["O", 0.6433, 0.1816, 0.7837], ["O", 0.8284, 0.6285, 0.8573], ["O", 0.0701, 0.24, 0.8526], ["O", 0.6299, 0.9045, 0.8017], ["O", 0.9087, 0.5368, 0.7923], ["Y", 0.9681, 0.1208, 0.935], ["Y", 0.4077, 0.8719, 0.9378], ["O", 0.7116, 0.3992, 0.7076], ["Y", 0.8372, 0.3502, 0.6776], ["O", 0.3223, 0.6429, 0.9557], ["Y", 0.7314, 0.2271, 0.9357], ["Y", 0.121, 0.1574, 0.6772], ["O", 0.9282, 0.9047, 0.831], ["O", 0.0083, 0.4992, 0.9581], ["O", 0.8858, 0.9976, 0.7593], ["Zr", 0.4933, 0.9841, 0.7935], ["Y", 0.176, 0.9816, 0.9344], ["O", 0.1606, 0.3433, 0.6539], ["Y", 0.5923, 0.5183, 0.86], ["Y", 0.3587, 0.4049, 0.7351], ["O", 0.3344, 0.171, 0.9592], ["Y", 0.5147, 0.6468, 0.6736], ["O", 1.0, 0.5103, 0.651], ["Y", 0.5191, 0.1703, 0.8721], ["Y", 0.089, 0.0018, 0.7463], ["O", 0.0458, 0.8048, 0.8991], ["Y", 0.3961, 0.7688, 0.7332], ["Zr", 0.8884, 0.2106, 0.8724], ["O", 0.5423, 0.0536, 0.9607], ["O", 0.3534, 0.6589, 0.6499], ["Zr", 0.755, 0.862, 0.73], ["O", 0.7715, 0.1208, 0.8364], ["O", 0.8781, 0.0294, 0.7013], ["O", 0.3553, 0.0717, 0.7975], ["O", 0.1487, 0.6107, 0.8949], ["O", 0.6315, 0.8331, 0.9575], ["O", 0.8265, 0.1715, 0.6503], ["Y", 0.5097, 0.3402, 0.9363], ["O", 0.4447, 0.3175, 0.8894], ["O", 0.5169, 0.6851, 0.8472], ["Zr", 0.5264, 0.3425, 0.6745], ["O", 0.8365, 0.1542, 0.9635], ["O", 0.9017, 0.3904, 0.8568], ["O", 0.2537, 0.7692, 0.7037], ["O", 0.1205, 0.7894, 0.8327], ["Zr", 0.1636, 0.9898, 0.816], ["Y", 0.1772, 0.5588, 0.6798], ["O", 0.799, 0.6477, 0.6511], ["O", 0.1554, 0.8349, 0.6507], ["O", 0.121, 0.1094, 0.9055], ["O", 0.3336, 0.1747, 0.6534], ["O", 0.9568, 0.3093, 0.9125], ["O", 0.4425, 0.7767, 0.8968], ["O", 0.6991, 0.3751, 0.9045], ["O", 0.6775, 0.6794, 0.8961], ["O", 0.4486, 0.9571, 0.8442], ["O", 0.6746, 0.3507, 0.9629], ["Y", 0.3189, 0.9727, 0.6804], ["O", 0.7296, 0.1551, 0.7097], ["Y", 0.138, 0.6709, 0.7973], ["Y", 0.1646, 0.3459, 0.8088], ["Y", 0.9414, 0.2185, 0.7347], ["O", 0.3552, 0.7583, 0.7819], ["O", 0.1376, 0.979, 0.7024], ["O", 0.9555, 0.2654, 0.7862], ["Zr", 0.1444, 0.4804, 0.9331], ["Y", 0.8046, 0.3274, 0.8131], ["O", 0.8576, 0.7635, 0.7202], ["Y", 0.5856, 0.2002, 0.7364], ["O", 0.6696, 0.8441, 0.6505], ["O", 0.2196, 0.8444, 0.9609], ["O", 0.0032, 0.9773, 0.9606]]}, "definitions": "The barrier for holes is the channel's valence edge less the insulator's, and that for electrons is the insulator's conduction edge less the channel's. By our own rule, the glass's valence edge passes over one filled level for every 20 anions, which in oxides usually puts it 0.2 to 0.7 eV under the highest, and with nitrogen can put it further. Its conduction edge passes over up to as many empty levels that are spread over fewer than ten atoms.", "run_times": ["r²SCAN and HSE06 on the channel's crystal (4 atoms): 11 s on 16 vCPUs (Intel Xeon).", "melt, quench and vibrations of the glass with PET-MAD, 6 runs (104 atoms): 812 to 2,100 s each on 4 vCPUs (AMD EPYC, Intel Xeon).", "r²SCAN relaxation of the glass in the DFT code, 6 runs (104 atoms): 89 to 534 s each on 16 vCPUs (AMD EPYC).", "levels of the glass in the DFT code, once with HSE06 and twice with dielectric-dependent PBE0, 6 runs (104 atoms): 220 to 393 s each on 16 vCPUs (AMD EPYC).", "melt and quench of the insulator on the channel with PET-MAD, 10 runs (281 atoms): 945 to 1,858 s each on 16 vCPUs (AMD EPYC, Intel Xeon).", "r²SCAN relaxation of the stack in the DFT code, 10 runs (371 atoms): 319 to 731 s each on 16 vCPUs (AMD EPYC, Intel Xeon)."]}